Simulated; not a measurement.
{"formula": "Na2ZnGeS4", "space_group": "I-4", "property": "band gap", "method": {"name": "HSE06, without phonons or spin–orbit coupling, but for the values that name the coupling", "program": "dft", "known_error": "In our tests on 150 semiconductors to which it gave 1 to 4 eV, HSE06 missed the measured gap by 0.3 eV on average, and was up to about 1 eV too narrow in ionic ones."}, "values": {"band_gap_eV": 3.65, "gap_type": "direct", "valence_top_at": "Γ", "conduction_bottom_at": "Γ", "least_direct_gap_eV": 3.65, "band_gap_with_spin_orbit_eV": 3.65}, "structure": {"cell": {"a": 6.353, "c": 9.014}, "sites": [["Na", "2a", 0, 0, 0], ["Na", "2c", 0, 0.5, 0.25], ["Zn", "2b", 0, 0, 0.5], ["Ge", "2d", 0, 0.5, 0.75], ["S", "8g", 0.1847, 0.2654, 0.6217]], "relaxed_in": "r²SCAN", "starting_structure": "a calculated one, made by putting other elements into a structure from the Materials Project or the Crystallography Open Database and relaxing it with the learned potential PET-OMat"}, "ground_state": {"method": "r²SCAN", "program": "dft", "energy_above_hull_meV_per_atom": 11, "band_gap_eV": 3.07, "magnetic_order": "none"}, "notes_on_the_results": {"notes": ["Spin–orbit coupling doesn't change the gap in r²SCAN on this structure, and so is taken not to change HSE06's."]}, "run_times": {"this_property": ["HSE06 single point with band energies (8 atoms, 3×3×3 k-mesh, bands at 5 k-points): 13 s on 16 vCPUs (AMD EPYC).", "r²SCAN+SOC single point with band energies (8 atoms, 4×4×4 k-mesh, with a search for the band edges over many further k-points): 15 s on 16 vCPUs (Intel Xeon).", "Together these used 7.5 vCPU-minutes.", "Of these, the runs added for a study of the band edges with spin–orbit coupling (methods run: r²SCAN+SOC) used 4.0 vCPU-minutes.", "A calculation may also rest on runs that weren't added for it."]}}